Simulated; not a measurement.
{"formula": "Ti6MnAs2", "space_group": "P-62m", "property": "plasma frequency and Fermi velocity", "method": {"name": "r²SCAN", "program": "The DFT code and BoltzTraP2 26.3.1", "known_error": "In our tests on 28 metals, its plasma frequencies missed the measured ones by 13% in the median and were mostly too high, most of all in the magnets Fe and FeSn, at 1.7 and 2.6 times the measured."}, "notes": ["BoltzTraP2 interpolated the bands from 140 irreducible k-points. The sums over the Fermi surface are at 300 K, without spin–orbit coupling. The plasma frequency is Drude's, unscreened. All electrons are taken to have one mean free path λ, which isn't calculated. Correlations that make electrons heavier are left out.", "These are the figures of the magnetic order that is given, and can change much with that order.", "The remaining notes are on the crystal's structure and ground state.", "r²SCAN can give a metal moments that are too large, or that the real one lacks, and can choose the wrong order."], "structure": {"cell": {"a": 6.907, "c": 3.445}, "sites": [["Ti", "3f", 0.412, 0, 0], ["Ti", "3g", 0.7515, 0, 0.5], ["Mn", "1a", 0, 0, 0], ["As", "2d", "1/3", "2/3", 0.5]], "relaxed_in": "r²SCAN", "starting_structure": "a calculated one from the Open Quantum Materials Database"}, "values": {"plasma_frequency_eV": 2.5, "rms_fermi_velocity_1e5_m_per_s": 2.44, "resistivity_times_mean_free_path_1e-16_ohm_m2": 21.3, "lowest_plasma_frequency_eV": 1.67, "highest_plasma_frequency_eV": 3.63, "resistivity_times_mean_free_path_along_best_axis_1e-16_ohm_m2": 10.6, "resistivity_times_mean_free_path_along_worst_axis_1e-16_ohm_m2": 42.9, "spin_polarisation_of_current_percent": 33}, "ground_state": {"method": "r²SCAN", "program": "dft", "energy_above_hull_meV_per_atom": 38, "magnetic_order": "ferromagnetic"}, "notes_on_the_results": {"notes": ["The plasma frequency is 1.67 eV in the ab plane and 3.63 along c, with a root mean square of 2.50.", "The resistivity times λ is 42.9 × 10⁻¹⁶ Ω m² in the ab plane and 10.6 along c, with a harmonic mean of 21.3.", "The mean plasma frequency is 2.04 eV for the majority spin and 1.45 eV for the minority spin, which add in squares. In these sums the two spins have 0.35 and 0.28 states per eV and atom, with root-mean-square velocities of 2.67 and 2.11 × 10⁵ m/s. With one relaxation time, the current's spin polarisation is 33%, in favour of the majority spin."]}, "run_times": {"this_property": ["r²SCAN single point with band energies, 3 runs (9 atoms, 896 k-points, spin-polarised): from 22 s (bands at 64 k-points) to 41 s (bands at 320 k-points) on 16 vCPUs (AMD EPYC), summing to 91 s.", "BoltzTraP2, band interpolation and Boltzmann transport, 2 runs (9 atoms, 14 bands): 4 s (64 irreducible k-points) and 5 s (140 irreducible k-points) on 4 vCPUs (AMD EPYC).", "Together these used 25 vCPU-minutes."]}}